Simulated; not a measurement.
{"formula": "Ca2LaNbO6", "space_group": "R3", "property": "point defect", "of": {"defect": "La on Nb's site"}, "method": {"name": "r²SCAN supercell at one k-point, searched from several starting structures in PBEsol, relaxed in VASP, given its energies by single points in our DFT code, corrected for its size, and set against HSE06's band edges", "program": "VASP 6.6.1 for the supercells' structures, with our DFT code for their energies, our DFT code for the band edges and the permittivity, and pydefect 0.10.1 for the correction", "known_error": "This sort of defect wasn't checked systematically, but donors' levels deeper than 0.1 eV were 0.4 eV from measured ones on average, and anion vacancies' 0.6 eV, and localised holes were up to 0.8 eV too deep; formation energies were 0.5 eV off for Schottky and Frenkel pairs, nearly all in halides, and a like calculation of neutral oxygen vacancies was 0.8 eV off. All those tests but the oxygen vacancies' had VASP's energies for the supercells, and not our DFT code's. The cells weren't relaxed again in our DFT code, which would usually change the energies only slightly. A capture's relaxation and emission peak are more sensitive to that."}, "notes": ["Charges from 0 to −2 were calculated, in a supercell of 60 atoms whose images lie 10.1 Å apart. There, at one mean-value k-point, away from Γ, VASP relaxed twelve defect structures with PBEsol, and then, with r²SCAN, the best at each charge that the defect held. A relaxation stops, often at its first step in the second functional, once it is predicted to gain under 4 meV more in the first or 8 meV in the second, and that gain is counted. One that runs out of steps may have up to 50 meV left. The size correction (after Kumagai and Oba) uses a static permittivity of 21.", "Where La has a partly filled d or f shell, its levels are less sure, since r²SCAN misplaces such a shell.", "Only the nearest neighbours are listed, so longer bonds may be left out. In such a compound of Nb, HSE06's gap may be too wide as well as too narrow, and the levels' depths err with it. The edges' error also passes into the formation energies of charged states, and of those with a shallow or localised carrier.", "The remaining notes are on the crystal's structure and ground state.", "The crystal lies 60 meV per atom above another structure of this formula, one built by analogy with a form of Ca₂NdNbO₆, in space group Pc.", "In a wide-gap oxide of Ti, V, Nb, Ta, Mo or W, the gap in r²SCAN is typically 0 to 15% below the measured edge of absorption, by our tests."], "caution": "Some of these results are doubtful; see the notes after them.", "structure": {"cell": {"a": 5.771, "c": 14.967}, "sites": [["Ca", "3a", 0, 0, 0], ["Ca", "3a", 0, 0, 0.4956], ["La", "3a", 0, 0, 0.2241], ["Nb", "3a", 0, 0, 0.71], ["O", "9b", 0.0163, 0.3926, 0.4383], ["O", "9b", 0.066, 0.6712, 0.2839]], "relaxed_in": "r²SCAN", "starting_structure": "a calculated one from the Alexandria database"}, "values": {"host_band_gap_eV": 5.32, "stable_charges": [0, -1, -2], "further_charges_may_be_stable": true, "transition_levels": [{"charges": "0/-1", "above_valence_band_eV": null, "below_conduction_band_eV": null}, {"charges": "-1/-2", "above_valence_band_eV": 1.33, "below_conduction_band_eV": 3.99, "kind": "hole localised at the defect"}], "formation_energy_with_fermi_level_at_valence_band_top_eV": {"0": null, "-1": 4.49, "-2": 5.82}, "formation_energy_with_fermi_level_in_mid_gap_eV": 0.5, "growth_for_these_energies": {"favours_the_defect": "most", "chemical_potentials_from_elements_at_0_K_eV": {"La": -7.65, "Nb": -8.7}, "in_equilibrium_with": ["the phases into which the crystal would decompose, in its place", "O₂ gas at 1000 K and 1 bar", "solid CaO from the Materials Project", "solid Ca₄Nb₂O₉ from the Materials Project", "solid La₃NbO₇ from the Materials Project"]}, "opposite_growth": {"chemical_potentials_from_elements_at_0_K_eV": {"La": -2.67, "Nb": -0.39}, "in_equilibrium_with": ["the phases into which the crystal would decompose, in its place", "solid CaO from the Materials Project", "solid Ca₄Nb₂O₉ from the Materials Project", "solid La₃NbO₇ from the Materials Project", "solid CaNb₂O₄ from the Materials Project"], "adds_to_formation_energy_eV": 3.32}, "unpaired_electrons": {"-1": 1, "-2": 0}, "capture_of_a_carrier": {"charge_before": -1, "captures": "electron", "zero_phonon_line_eV": 3.99, "relaxation_energy_eV": 1.24, "mean_phonon_energy_meV": 49, "huang_rhys_factor": null, "classical_barrier_to_nonradiative_capture_eV": 1.54, "emission_peak_if_radiative_eV": 2.76, "emission_width_at_300_K_eV": 0.67}}, "ground_state": {"method": "r²SCAN", "program": "our DFT code", "energy_above_hull_meV_per_atom": 60, "magnetic_order": "none"}, "notes_on_the_results": {"notes": ["Aligned by the mean electrostatic potential, HSE06's valence-band top lies 0.71 eV below r²SCAN's, and its conduction-band bottom 0.42 eV above r²SCAN's, whose gap is 4.20 eV with the supercell's settings. Unless it is said below, a deep level stays put while those edges move, so its depth changes by that edge's shift.", "The formation energies and levels are from single points in our DFT code with r²SCAN, at the same k-point, on the structures that VASP relaxed: the perfect cell's and the defect's at charges of 0, −1 and −2, and also as the trapped hole distorts it. The elements' energies are our DFT code's too, as the chemical potentials are. The structures, the spins, the orbitals that decide which states count, the band masses and the relaxation that follows a capture are VASP's. So are r²SCAN's own gap and band edges above, and the energy by which the perfect crystal traps a carrier, which therefore compares only roughly with the energies here.", "The level (0/−1) isn't given: a further hole may well be held like the one before it, but this method can't show how deeply. At the level (−1/−2) the hole is localised on a pair of O that were 2.92 Å apart. Its energy is taken from the orbital that it empties, in the distorted cell with that orbital filled, since r²SCAN would spread it out, and moves with the valence-band top from r²SCAN to HSE06. It isn't known whether the defect can turn positive.", "At a charge of −2, it has 6 O at 2.33 to 2.44 Å, where Nb had 6 O at 1.95 to 2.09 Å. At a charge of −1 the defect has the localised hole. It is shared by two O, which close from 2.92 to 2.46 Å and hold 43% and 40% of its orbital.", "These energies put the crystal 56 meV per atom above its competing phases of other formulas, so it is taken as level with them, which narrows the chemical potentials' range or fixes them.", "At a charge of −1 the defect can capture an electron from the conduction-band bottom, which frees 3.99 eV. The atoms then move, by 6.3 amu^½ Å in mass-weighted distance, and give 1.24 eV to phonons, so the emission peaks at 2.76 eV. Of that relaxation, 0.33 eV is the correction for the cell's size, mostly for the ions' polarisation beyond it. The motion and its forces are only those within the cell. By the forces that set off that motion, the phonons' mean energy is 49 meV, and so the Huang–Rhys factor is 25. That makes the band 0.58 eV wide at half its height in the cold, and 0.67 eV at 300 K. The two states' parabolas cross 1.5 eV up, which is the classical barrier to capture without light. Any error in HSE06's gap passes into these energies. Stiff modes rule the phonons' mean energy, and far softer ones the atoms' motion, so that Huang–Rhys factor can't be trusted. The electron is taken from its band's edge, though by this method it first traps itself in this crystal, by 0.79 eV, which would lower the zero-phonon line by as much. In our tests in GaN, this method's emission peaks were 0.15 to 0.9 eV too low.", "These further numbers aren't settled. A state at a charge of 0 isn't counted, since this method can't put a further, loosely held hole on the same footing as the trapped first one. If it is counted, then by r²SCAN's own states, at 0, −1 and −2, without the trapped one, (0/−1) lies 0.97 eV above the valence-band top.", "By this method a hole also traps itself in the perfect crystal, by 0.74 eV, so no more than the rest of its depth binds it to the defect.", "These numbers aren't settled, and are only for information. With the Fermi level at the valence-band top, the formation energy came out at 4.40 eV or less at a charge of 0. A bound isn't a run's energy, but that of the next charge with a weakly bound carrier added.", "O₂ is taken as no richer than at 1000 K and 1 bar, and all else is at 0 K. With the Fermi level less than 2.41 eV below the conduction-band bottom its energy is below zero, so it would form until it had pushed the Fermi level back. No growth is in equilibrium with so unstable a crystal. Its own atoms' chemical potentials are on average 0.06 eV higher than those that are used, and one element's may be many times that, which would shift the formation energies, but not the levels. The supercell's shape and volume were held, and the strain around this La reaches its images, so the formation energies may be too high or too low."]}, "run_times": {"this_property": ["Our DFT code, r²SCAN single point (10 atoms, 4×4×4 k-mesh): 8 s on 4 vCPUs (AMD EPYC).", "Our DFT code, HSE06 single point with band energies (10 atoms, 50 k-points, bands at 6 k-points): 46 s on 16 vCPUs (AMD EPYC).", "Our DFT code, r²SCAN single point with band energies (10 atoms, 5×5×5 k-mesh, bands at 4 k-points): 9 s on 4 vCPUs (AMD EPYC).", "Our DFT code, r²SCAN DFPT Γ-point phonons, permittivity and Born charges with their ground state (10 atoms, 4×4×4 k-mesh, further k-points of its own for the field's response): 19 s on 16 vCPUs (AMD EPYC).", "pydefect, finite-size charge corrections, 17 runs: 2 to 4 s each on 4 vCPUs, summing to 43 s.", "Our DFT code, r²SCAN single point, 5 runs (60 atoms, 1 k-point): from 20 s to 88 s (spin-polarised) on 4 vCPUs (Intel Xeon), summing to 3.5 min.", "Our DFT code, r²SCAN single point with band energies (10 atoms, 5×5×5 k-mesh, bands at 16 k-points): 29 s on 4 vCPUs (Intel Xeon).", "Its runs, timed or not, include those on the perfect crystal, and any on an element, but not those behind its hull of competing phases."]}}